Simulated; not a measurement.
{"formula": "PdBe", "space_group": "Pm-3m", "property": "optical response and colour of a metal", "method": {"name": "r²SCAN", "program": "dft", "known_error": "In our tests on 21 metals, its reflectance near 633 nm missed the measured one by 4 percentage points in the median, but by 19 to 28 in copper, TiN and AuAl₂, and in an earlier test by 38 in VN."}, "notes": ["The spectrum is that of independent particles, without local fields or spin–orbit coupling. The free electrons' damping isn't calculated, but taken as 0.1 eV. The transitions between bands are smeared by 0.1 eV, and their lifetimes, which would smooth peaks and dips, are left out.", "A reflectance is a flat surface's at normal incidence, and the colour is that of its mirror reflection in daylight. They and ε are means over polarisations. The film is free-standing and has that mean ε, and the sunlight is AM1.5G. The sphere is far smaller than the wavelength, and a value for a range is a mean over photon energy.", "The lowest plasmon is taken as the first energy at which ε₁ rises through zero with an ε₂ under 2, or under 5 if that zero is sharp. The strongest peak of energy loss can lie far higher. Over 8 eV ε₁ often grazes zero, so the plasmon can be many eV wide, and another zero could have counted. Its energy hasn't been tested against measurement."], "values": {"unscreened_plasma_energy_of_free_electrons_eV": 7.3, "lowest_plasmon_eV": 15.68, "interband_onset_eV": null, "reflectance_percent": {"450 nm": 45, "550 nm": 52, "633 nm": 61, "650 nm": 63}, "permittivity_at_633_nm": {"ε1": -7.2, "ε2": 9.9}, "interband_ε2": {"0.5 eV": 22, "0.75 eV": 24, "1 eV": 18, "1.25 eV": 13, "1.5 eV": 11, "2 eV": 9.2, "3 eV": 9.3, "5 eV": 4.5}, "plasmonic_quality_−ε1/ε2_at_633_nm": 0.73, "colour_CIELAB": {"L*": 78, "a*": 4, "b*": 8, "C*": 9}, "sunlight_absorbed_by_an_opaque_piece_percent": 32, "daylight_through_a_10_nm_film_percent": 40, "absorption_of_a_small_sphere_in_water_um2_per_um3": {"400 to 700 nm": 26, "700 to 1350 nm": 4.7}, "mean_interband_ε2_from_800_to_2500_nm": 18}, "structure": {"cell": {"a": 2.812}, "sites": [["Pd", "1a", 0, 0, 0], ["Be", "1b", 0.5, 0.5, 0.5]], "relaxed_in": "r²SCAN", "starting_structure": "a measured one from the Crystallography Open Database"}, "ground_state": {"method": "r²SCAN", "program": "dft", "energy_above_hull_meV_per_atom": 0, "magnetic_order": "none"}, "notes_on_the_results": {"notes": ["The mean ε₁ first rises through zero at 4.84 eV, but with an ε₂ of 4.8 that is too damped to count as a plasmon. With such a loss a zero counts only if its width is under a fifth of its energy, and this one's width is 4.09 eV. The lowest zero that is sharp, or has little loss, is the plasmon at 15.68 eV.", "Up to 8 eV, the mean ε₂ of the transitions between bands has local peaks of 26 at 0.6 eV and 5.9 at 6.2 eV. It is already over 1 at 0.3 eV, the lowest energy that is looked at, so no onset is given. A clear window, in which it stays under 1 just above the plasmon, is looked for only where the plasmon lies under 5 eV.", "Between 0.5 and 5 eV, a small sphere of it in water absorbs with its most prominent peak at 4.77 eV, where its cross-section for each volume is 71 μm² per μm³ and ε is −0.15 + 4.9i. The sphere's plasmon needs ε₁ near −3.5 and a small ε₂."]}, "run_times": {"this_property": ["r²SCAN single point with independent-particle optics (2 atoms, 2,916 k-points, 14 empty bands): 9 s on 4 vCPUs (AMD EPYC)."]}}